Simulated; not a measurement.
{"formula": "TlAsS2", "space_group": "P2_1/c", "property": "the gap and the moments in a hybrid functional", "method": {"name": "a hybrid functional, starting from the crystal as relaxed in r²SCAN+rVV10", "program": "dft", "settings": {"hybrid": "r2SCAN0"}, "run_in": "r²SCAN0", "as_run": ["The DFT code calculated the crystal as relaxed in r²SCAN+rVV10, with no atom moved, in r²SCAN0, which has 25% exact exchange at every range, with the rest of exchange and correlation from r²SCAN."], "in_general": "Bands and any moments are made self-consistent in the hybrid from the ground state's magnetic order, with atoms held and without spin–orbit coupling. The less a crystal screens, the more exact exchange it needs. In our tests against 125 nonmagnetic solids' measured gaps, HSE06 was mostly nearer where PBE0 gave under 5 eV, which averaged 0.5 too wide. PBE0 was nearer above. Beyond 6.5 eV both fell short. The DFT code gives the levels and the moments, and our own scripts find the band edges among them.", "caveats": ["Spin–orbit coupling, which is left out, may narrow this gap. In our tests on 202 insulators with thallium, pooled over methods from PBE and r²SCAN to hybrids and G₀W₀, it took 0.15 eV off the gap in the median, and up to 1.0."]}, "notes": ["The DFT code calculated the crystal as relaxed in r²SCAN+rVV10, with no atom moved, in r²SCAN0, which has 25% exact exchange at every range, with the rest of exchange and correlation from r²SCAN."], "structure": {"cell": {"a": 6.097, "b": 11.36, "c": 12.3, "beta": 104.65}, "sites": [["Tl", "4e", 0.165, 0.1864, 0.0539], ["Tl", "4e", 0.2677, 0.5572, 0.8992], ["As", "4e", 0.2244, 0.6648, 0.1941], ["As", "4e", 0.4635, 0.0886, 0.8632], ["S", "4e", 0.1874, 0.5577, 0.6497], ["S", "4e", 0.2679, 0.0388, 0.681], ["S", "4e", 0.2788, 0.6851, 0.3754], ["S", "4e", 0.421, 0.2109, 0.3319]], "relaxed_in": "r²SCAN+rVV10", "starting_structure": "a measured one from the Crystallography Open Database"}, "values": {"band_gap_by_r²SCAN0_in_eV": 3.0}, "notes_on_the_results": {"notes": ["Band gap (r²SCAN0): 3.00 eV, indirect, from a point near k = (0.42, 0.04, −0.42) to Γ. The least direct gap is 3.21 eV, at the zone-boundary point k = (0.5, 0, 0). Spin–orbit coupling, which is left out, may narrow this gap. In our tests on 202 insulators with thallium, pooled over methods from PBE and r²SCAN to hybrids and G₀W₀, it took 0.15 eV off the gap in the median, and up to 1.0. r²SCAN+rVV10's own gap is 1.74 eV, and its least direct gap is 1.91 eV. Here k is in the reciprocal axes of the conventional cell."]}, "run_times": {"this_calculation": ["r²SCAN0 single point with band energies (32 atoms, 12 k-points, bands at 10 k-points): 3.1 min on 32 vCPUs (AMD EPYC)."]}}